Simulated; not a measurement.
{"material": "amorphous Al₀.₇Ti₀.₃O₁N₀.₄₃ on GaN", "family": "amorphous insulators on GaN and silicon carbide", "design": {"channel": "GaN", "host": "Al", "guest": "Ti", "share": 0.3, "nitrogen": 0.3}, "what": "one cell of amorphous Al₀.₇Ti₀.₃O₁N₀.₄₃", "formula": "Al35Ti15N21O51", "method": "Quenched from the melt with the learned potential PET-MAD, which also gave the vibrations, and relaxed with its cell in r²SCAN (our DFT code). The gap with vibrations is from one snapshot, so its difference from the gap at rest is noisy. A gap is at Γ. It passes over one filled level for every 20 anions, and up to as many empty ones that are spread over fewer than ten atoms. The optical permittivity is from r²SCAN in VASP.", "check_against_measurements": {"summary": "Barriers for holes were compared with 18 photoemission values from three groups, mostly of simple oxides on GaN. A change of insulator within one group's values was 0.63 eV off, against 1.03 eV for predicting no change, but among the metal oxides alone it was hardly better than predicting no change. Barriers for electrons failed the same check (1.6 eV off, no better than no change), and oxynitrides, the interface's own dipole and the other properties are unchecked.", "properties": {"barrier for holes": {"bar": "missed, with an error in a change of 0.63 eV, where 0.5 was allowed and predicting no change gives 1.03", "least_change_taken_as_resolved": "0.65 eV"}}, "failed": {"barrier for electrons": "an error in a change of 1.63 eV, against a bar of 0.50 and 1.60 for predicting no change"}}, "known_limit": "Against 12 measured cases on GaN and SiC, ten of this method's conduction edges were within about 0.8 eV, as often high as low. MgO's was about 3 eV too low, and that of an oxide of Al and Ti 1.5 eV too high. So a change in the barrier for electrons between insulators was no better than predicting none.", "caveats": ["By our own rule, a cell is partly crystallised if its cations' strongest Bragg peak is over half a perfect crystal's. Glassy ones have 0.15 to 0.4 of it, and some lie between.", "The hybrid's gaps of these glasses can miss those of real films by about 2 eV either way. Silica's is 9.9 eV against a measured 8.9 (Afanas'ev and Stesmans, 2000), and MgO's barriers on GaN are 2.3 eV for holes and 0.1 for electrons, against a measured 1.2 and 2.8 (Supardan and colleagues, 2019)."], "quench_ps": 14.4, "partly_crystallised": false, "density_g_cm3": 3.336, "optical_permittivity_zz": 4.304, "gap_ev": {"r2scan": 2.575, "hse06": 3.512, "dielectric_dependent_pbe0": 4.122, "dielectric_dependent_pbe0_with_vibrations": 4.022}, "cations": {"Al": {"anions_around": 4.486, "median_bond_angstrom": 1.843}, "Ti": {"anions_around": 5.2, "median_bond_angstrom": 1.972}}, "largest_force_left_ev_angstrom": 0.049, "structure_from_learned_potential": {"lattice_angstrom": [[11.143, 0.0, 0.0], [0.0, 11.143, 0.0], [0.0, 0.0, 11.143]], "sites_fractional": [["Ti", 0.8884, 0.1819, 0.603], ["O", 0.4773, 0.742, 0.3667], ["N", 0.7259, 0.2206, 0.6638], ["O", 0.1304, 0.1502, 0.8272], ["N", 0.8269, 0.4304, 0.8958], ["O", 0.7245, 0.1004, 0.1892], ["O", 0.1849, 0.0821, 0.2433], ["Ti", 0.0302, 0.9438, 0.6291], ["N", 0.7528, 0.156, 0.9452], ["O", 0.1935, 0.2596, 0.1183], ["O", 0.5456, 0.5113, 0.0067], ["N", 0.0028, 0.0676, 0.0634], ["N", 0.4333, 0.1404, 0.2297], ["N", 0.1602, 0.4994, 0.2132], ["Al", 0.4875, 0.6221, 0.7672], ["O", 0.6253, 0.9226, 0.6121], ["Al", 0.0649, 0.1803, 0.181], ["Al", 0.6256, 0.7215, 0.3035], ["Ti", 0.1083, 0.2681, 0.7197], ["Ti", 0.1022, 0.6471, 0.1748], ["O", 0.2108, 0.3542, 0.5744], ["Al", 0.4383, 0.2273, 0.4197], ["Ti", 0.6636, 0.2365, 0.5018], ["Al", 0.1734, 0.2481, 0.463], ["Al", 0.6141, 0.7521, 0.0142], ["Ti", 0.4746, 0.3427, 0.725], ["Al", 0.5397, 0.8621, 0.7587], ["O", 0.655, 0.8872, 0.3472], ["N", 0.8846, 0.0232, 0.6667], ["Al", 0.2901, 0.2084, 0.2332], ["Al", 0.2999, 0.4974, 0.3045], ["Al", 0.6663, 0.0108, 0.9556], ["O", 0.5964, 0.602, 0.5318], ["O", 0.111, 0.5909, 0.5136], ["Ti", 0.9101, 0.3165, 0.3302], ["Ti", 0.7822, 0.2728, 0.8146], ["Al", 0.1715, 0.4066, 0.0836], ["N", 0.7532, 0.4539, 0.134], ["O", 0.6722, 0.9274, 0.8265], ["O", 0.2108, 0.8858, 0.3859], ["Al", 0.386, 0.0804, 0.8574], ["N", 0.3843, 0.9239, 0.7909], ["Al", 0.8088, 0.5569, 0.252], ["N", 0.9258, 0.2812, 0.1538], ["Ti", 0.1585, 0.5463, 0.8898], ["O", 0.2041, 0.9514, 0.614], ["Al", 0.4408, 0.6766, 0.5068], ["N", 0.9435, 0.2929, 0.7363], ["O", 0.6394, 0.5563, 0.3132], ["N", 0.5161, 0.0762, 0.9721], ["Al", 0.5912, 0.2254, 0.9673], ["Al", 0.887, 0.6655, 0.9858], ["O", 0.8772, 0.5242, 0.6385], ["Al", 0.6775, 0.5047, 0.9122], ["Al", 0.9806, 0.9098, 0.1064], ["N", 0.3785, 0.5042, 0.7202], ["O", 0.4187, 0.501, 0.1989], ["O", 0.5828, 0.2826, 0.1097], ["O", 0.9345, 0.5885, 0.1217], ["Al", 0.1351, 0.0529, 0.9512], ["O", 0.7691, 0.7612, 0.7007], ["O", 0.0339, 0.7075, 0.3353], ["Al", 0.2769, 0.9935, 0.4803], ["Al", 0.401, 0.5504, 0.0502], ["O", 0.1632, 0.8961, 0.9221], ["O", 0.3597, 0.904, 0.1725], ["O", 0.979, 0.623, 0.856], ["O", 0.0692, 0.2523, 0.3415], ["Al", 0.0621, 0.7782, 0.8787], ["Al", 0.9436, 0.4723, 0.7785], ["O", 0.2893, 0.0717, 0.9938], ["O", 0.8444, 0.6877, 0.4895], ["O", 0.7836, 0.7155, 0.2641], ["O", 0.3476, 0.6994, 0.0624], ["O", 0.0744, 0.1728, 0.5761], ["Ti", 0.2332, 0.5074, 0.6289], ["O", 0.9363, 0.8167, 0.9841], ["O", 0.553, 0.7306, 0.1594], ["Al", 0.5922, 0.1869, 0.2457], ["O", 0.1092, 0.8412, 0.1635], ["Al", 0.2133, 0.9283, 0.2355], ["O", 0.0272, 0.8257, 0.7312], ["O", 0.237, 0.6965, 0.821], ["Ti", 0.6001, 0.4398, 0.1753], ["O", 0.6851, 0.8963, 0.0665], ["O", 0.4721, 0.744, 0.6579], ["O", 0.304, 0.3265, 0.3446], ["Ti", 0.3235, 0.7996, 0.9153], ["N", 0.8986, 0.4754, 0.3674], ["Al", 0.3314, 0.8522, 0.6455], ["O", 0.2985, 0.1456, 0.462], ["N", 0.1166, 0.4622, 0.7496], ["Al", 0.5658, 0.959, 0.4706], ["N", 0.828, 0.222, 0.445], ["Al", 0.1793, 0.7233, 0.4263], ["O", 0.4143, 0.93, 0.5199], ["O", 0.8848, 0.9163, 0.2355], ["N", 0.5739, 0.1166, 0.4264], ["O", 0.2649, 0.6783, 0.2927], ["N", 0.5853, 0.3332, 0.3335], ["O", 0.2876, 0.7225, 0.5499], ["O", 0.0545, 0.4292, 0.9825], ["O", 0.1218, 0.6686, 0.0104], ["Al", 0.9003, 0.4201, 0.0538], ["Al", 0.4097, 0.0442, 0.0996], ["Al", 0.9524, 0.5636, 0.4946], ["Al", 0.8487, 0.1546, 0.0811], ["O", 0.6062, 0.3384, 0.855], ["Al", 0.3987, 0.7487, 0.2152], ["O", 0.9786, 0.8909, 0.4809], ["N", 0.5013, 0.7442, 0.8877], ["Ti", 0.9032, 0.7965, 0.3723], ["O", 0.2816, 0.4697, 0.9822], ["O", 0.6368, 0.5592, 0.7615], ["Ti", 0.7393, 0.6282, 0.6287], ["Ti", 0.5415, 0.461, 0.4377], ["Al", 0.7298, 0.9431, 0.2166], ["O", 0.3828, 0.5297, 0.4451], ["N", 0.3924, 0.218, 0.7695], ["Al", 0.7611, 0.9221, 0.6936], ["N", 0.5125, 0.3324, 0.5491], ["O", 0.732, 0.6556, 0.9696]]}, "structure_after_r2scan": {"lattice_angstrom": [[11.016, -0.046, 0.099], [-0.046, 11.315, 0.175], [0.099, 0.175, 11.074]], "sites_fractional": [["Ti", 0.891, 0.1813, 0.6023], ["O", 0.4744, 0.7352, 0.3681], ["N", 0.7247, 0.217, 0.6619], ["O", 0.129, 0.1507, 0.8247], ["N", 0.8229, 0.4268, 0.8932], ["O", 0.723, 0.0948, 0.1891], ["O", 0.1838, 0.0809, 0.242], ["Ti", 0.0284, 0.9394, 0.6256], ["N", 0.7549, 0.1556, 0.9422], ["O", 0.1936, 0.2643, 0.1191], ["O", 0.5491, 0.5085, 0.0103], ["N", 0.0034, 0.0646, 0.0612], ["N", 0.433, 0.1435, 0.2272], ["N", 0.1592, 0.503, 0.2166], ["Al", 0.4866, 0.6242, 0.7694], ["O", 0.6263, 0.9258, 0.6118], ["Al", 0.0647, 0.176, 0.1774], ["Al", 0.6229, 0.7159, 0.3057], ["Ti", 0.1079, 0.2693, 0.7179], ["Ti", 0.1076, 0.6529, 0.175], ["O", 0.2088, 0.3546, 0.5737], ["Al", 0.4385, 0.2274, 0.416], ["Ti", 0.6632, 0.2353, 0.5001], ["Al", 0.1761, 0.2511, 0.4612], ["Al", 0.6178, 0.7545, 0.0125], ["Ti", 0.4707, 0.3439, 0.7269], ["Al", 0.5418, 0.861, 0.757], ["O", 0.6491, 0.8854, 0.3474], ["N", 0.8876, 0.0236, 0.6662], ["Al", 0.288, 0.2094, 0.2345], ["Al", 0.2974, 0.4984, 0.308], ["Al", 0.6673, 0.0116, 0.9512], ["O", 0.5922, 0.5962, 0.5325], ["O", 0.1113, 0.5891, 0.5158], ["Ti", 0.9133, 0.3193, 0.3259], ["Ti", 0.7784, 0.2731, 0.8095], ["Al", 0.1689, 0.4111, 0.0886], ["N", 0.7657, 0.4582, 0.1385], ["O", 0.6739, 0.9256, 0.8266], ["O", 0.2083, 0.8853, 0.3878], ["Al", 0.3873, 0.0786, 0.8558], ["N", 0.3877, 0.925, 0.7898], ["Al", 0.8187, 0.562, 0.2515], ["N", 0.9236, 0.2707, 0.1516], ["Ti", 0.1597, 0.5512, 0.8875], ["O", 0.2035, 0.9491, 0.6151], ["Al", 0.4385, 0.6722, 0.512], ["N", 0.9413, 0.2929, 0.7345], ["O", 0.639, 0.5516, 0.3126], ["N", 0.5168, 0.0774, 0.9707], ["Al", 0.5919, 0.2243, 0.9689], ["Al", 0.8918, 0.669, 0.9918], ["O", 0.8751, 0.5241, 0.6406], ["Al", 0.6809, 0.5118, 0.9132], ["Al", 0.9806, 0.9068, 0.1028], ["N", 0.377, 0.5076, 0.7209], ["O", 0.4212, 0.5006, 0.2038], ["O", 0.5968, 0.2843, 0.1092], ["O", 0.9389, 0.6173, 0.1367], ["Al", 0.1349, 0.0504, 0.9474], ["O", 0.7654, 0.7614, 0.6965], ["O", 0.0358, 0.7099, 0.3403], ["Al", 0.2762, 0.9924, 0.4783], ["Al", 0.4033, 0.5538, 0.0545], ["O", 0.1639, 0.8979, 0.9151], ["O", 0.3621, 0.9054, 0.1749], ["O", 0.9796, 0.6219, 0.8587], ["O", 0.07, 0.2513, 0.3395], ["Al", 0.0638, 0.7801, 0.8765], ["Al", 0.9436, 0.4753, 0.7795], ["O", 0.288, 0.0689, 0.9939], ["O", 0.8427, 0.6824, 0.4891], ["O", 0.7806, 0.7155, 0.2708], ["O", 0.3472, 0.7004, 0.0667], ["O", 0.0739, 0.1766, 0.5762], ["Ti", 0.2341, 0.5056, 0.6257], ["O", 0.937, 0.8195, 0.9796], ["O", 0.5545, 0.7296, 0.1593], ["Al", 0.5948, 0.1862, 0.2458], ["O", 0.1116, 0.843, 0.1611], ["Al", 0.2121, 0.9292, 0.2359], ["O", 0.0223, 0.8203, 0.7279], ["O", 0.2417, 0.7025, 0.8166], ["Ti", 0.6064, 0.4382, 0.1779], ["O", 0.686, 0.8967, 0.0645], ["O", 0.4734, 0.7447, 0.6574], ["O", 0.3032, 0.3256, 0.3459], ["Ti", 0.3236, 0.8002, 0.9155], ["N", 0.9028, 0.4744, 0.3687], ["Al", 0.3313, 0.8498, 0.6467], ["O", 0.2973, 0.1438, 0.4608], ["N", 0.1159, 0.4635, 0.7527], ["Al", 0.5664, 0.9605, 0.4694], ["N", 0.8304, 0.2245, 0.444], ["Al", 0.18, 0.7232, 0.4286], ["O", 0.4136, 0.9281, 0.5161], ["O", 0.883, 0.9123, 0.233], ["N", 0.575, 0.1174, 0.4247], ["O", 0.2643, 0.6796, 0.2942], ["N", 0.5817, 0.332, 0.3328], ["O", 0.2858, 0.7215, 0.5533], ["O", 0.0488, 0.4357, 0.9918], ["O", 0.1243, 0.6735, 0.0058], ["Al", 0.894, 0.4005, 0.0456], ["Al", 0.4092, 0.0465, 0.1007], ["Al", 0.9526, 0.5619, 0.4946], ["Al", 0.8489, 0.1459, 0.0797], ["O", 0.6012, 0.3329, 0.8506], ["Al", 0.399, 0.7504, 0.2165], ["O", 0.9693, 0.8902, 0.4804], ["N", 0.5024, 0.7428, 0.8885], ["Ti", 0.9029, 0.796, 0.3707], ["O", 0.2814, 0.4773, 0.9852], ["O", 0.6352, 0.5609, 0.7643], ["Ti", 0.7386, 0.6295, 0.6269], ["Ti", 0.5371, 0.4597, 0.4382], ["Al", 0.7262, 0.9394, 0.2153], ["O", 0.3748, 0.5267, 0.4515], ["N", 0.3857, 0.2207, 0.7714], ["Al", 0.7632, 0.9202, 0.6916], ["N", 0.5119, 0.3302, 0.5506], ["O", 0.7358, 0.6571, 0.9704]]}, "run_times": ["r²SCAN and HSE06 on the channel's crystal in our DFT code (4 atoms): 11 s on 16 vCPUs (Intel Xeon).", "melt, quench and vibrations of the glass with PET-MAD, 6 runs (122 atoms): 1,726 to 3,180 s each on 4 vCPUs (AMD EPYC).", "r²SCAN relaxation of the glass in our DFT code, 6 runs (122 atoms): 132 to 579 s each on 16 vCPUs (AMD EPYC, Intel Xeon).", "levels of the glass in our DFT code, once with HSE06 and twice with dielectric-dependent PBE0, 6 runs (122 atoms): 209 to 655 s each on 16 vCPUs (AMD EPYC, Intel Xeon).", "melt and quench of the insulator on the channel with PET-MAD, 10 runs (305 atoms): 1,195 to 13,867 s each on 16 vCPUs (AMD EPYC, Intel Xeon).", "r²SCAN relaxation of the stack in our DFT code, 10 runs (395 atoms): 395 to 746 s each on 16 vCPUs (AMD EPYC, Intel Xeon)."]}